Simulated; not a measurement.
{"formula": "La2NiFeO6", "space_group": "C2/m", "property": "electric field gradients and quadrupole couplings", "method": {"name": "r²SCAN+U (U = 2.4 eV on Ni and 2.5 eV on Fe)", "program": "dft", "known_error": "In our tests on 74 crystals, none a known magnet or with a U, 83 quadrupole couplings lay typically 10% from the measured ones, but small ones can be far off, and in four salts with nearly degenerate d orbitals Fe's Mössbauer splittings were mostly 1.6 to 3 times too large."}, "notes": ["The gradients are for atoms at rest. Vzz is the tensor's principal value of largest size. A coupling is the size of eQVzz/h, for the isotope's tabulated quadrupole moment Q (Stone, IAEA, INDC(NDS)-0833, 2021). A site's number counts its element's sites in the structure's order.", "The gradients are those of the magnetic state, whose order, uneven filling of the orbitals or slight distortion can give a site a gradient or an asymmetry that the structure's symmetry forbids. Where it makes a site's atoms differ, the largest is given. An NQR line leaves out the hyperfine field of that order, which would split it.", "The remaining notes are on the crystal's structure and ground state.", "r²SCAN+U can choose the wrong magnetic order, or give one to a crystal that really has none."], "caution": "Some of these results are doubtful; see the notes after them.", "structure": {"cell": {"a": 9.552, "b": 5.466, "c": 5.551, "beta": 125.57}, "sites": [["La", "4i", 0.2505, 0, 0.7562], ["Ni", "2a", 0, 0, 0], ["Fe", "2d", 0, 0.5, 0.5], ["O", "4i", 0.2527, 0, 0.3258], ["O", "8j", 0.0398, 0.2517, 0.7868]], "relaxed_in": "r²SCAN+U (U = 2.4 eV on Ni and 2.5 eV on Fe)", "starting_structure": "a calculated one from the Alexandria database"}, "values": {"sites": {"La": {"Vzz_1e21_V_per_m2": -9.3, "asymmetry": 0.75, "Vzz_axis": "along c (towards a neighbouring O)", "isotope": "139La", "quadrupole_coupling_size_MHz": 46.3, "highest_NQR_line_MHz": 9.33}, "Ni": {"Vzz_1e21_V_per_m2": null}, "Fe": {"Vzz_1e21_V_per_m2": -0.51, "asymmetry": 0.3}, "O1": {"Vzz_1e21_V_per_m2": 7.18, "asymmetry": 0.19, "isotope": "17O", "quadrupole_coupling_size_MHz": 4.45, "highest_NQR_line_MHz": 1.32}, "O2": {"Vzz_1e21_V_per_m2": 7.21, "asymmetry": 0.01, "isotope": "17O", "quadrupole_coupling_size_MHz": 4.46, "highest_NQR_line_MHz": 1.34}}}, "ground_state": {"method": "r²SCAN+U", "program": "dft", "energy_above_hull_meV_per_atom": 11, "magnetic_order": "ferromagnetic"}, "notes_on_the_results": {"notes": ["In 10²¹ V/m², Vzz comes out as −0.17 (asymmetry 0.77) at Ni. That isn't given as a value, since it changes much with the k-points.", "At Fe, O1 and O2, a coarser mesh of k-points may change the gradient by up to a quarter, or by 0.04 × 10²¹ V/m² where it is small.", "The remaining notes are on the crystal's structure and ground state.", "The electrons with a U may settle in several states, and this is the lowest that a search found in this cell.", "The crystal comes out as a metal with its U, which suits insulators: a U favours moments, and an order of charges or orbitals that would open a gap can be missed."]}, "run_times": {"this_property": ["r²SCAN+U single point with electric field gradients, 2 runs (10 atoms, spin-polarised): 62 s (1,536 k-points) and 2.5 min (15×15×15 k-mesh) on 16 vCPUs (AMD EPYC)."]}}